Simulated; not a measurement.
{"formula": "ZnGaAlO4", "space_group": "Imma", "property": "Bader charges", "method": {"name": "r²SCAN, with Bader's analysis of the density", "program": "our DFT code", "known_error": "In our tests on over 100 crystals, our DFT code's and VASP's mean charges of an element differed by 0.01 e in the median, and by about 0.3 e at most, in perchlorates, where our DFT code's match a calculation with all the electrons."}, "notes": ["Sites are numbered by element in the order of the structure's list, and are given only where an element's atoms differ by 0.05 e or more.", "A Bader charge is not an oxidation state: in a salt it's usually smaller, and in an alloy it also counts how the atoms share the space.", "Our own script averages the atoms' charges, and gives any maximum of the density on a bond between two like atoms of a non-metal or metalloid to those atoms.", "The remaining notes are on the crystal's structure and ground state.", "The gap in r²SCAN is typically 20 to 30% too narrow, by our tests."], "structure": {"cell": {"a": 5.76, "b": 5.835, "c": 8.22}, "sites": [["Zn", "4e", 0, 0.25, 0.6266], ["Ga", "4a", 0, 0, 0], ["Al", "4c", 0.25, 0.25, 0.25], ["O", "8h", 0, 0.0309, 0.2414], ["O", "8i", 0.2298, 0.25, 0.0176]], "relaxed_in": "r²SCAN", "starting_structure": "a calculated one from the Alexandria database"}, "values": {"mean_charges_e": {"Zn": 1.33, "Ga": 1.99, "Al": 2.58, "O": -1.48}, "charges_of_unlike_sites_e": {"O1": -1.52, "O2": -1.43}, "mean_basin_volumes_Å3": {"Zn": 10.4, "Ga": 6.9, "Al": 3.2, "O": 12.1}}, "ground_state": {"method": "r²SCAN", "program": "our DFT code", "energy_above_hull_meV_per_atom": 7, "magnetic_order": "none"}, "run_times": {"this_property": ["Our DFT code, r²SCAN single point with Bader charges (14 atoms, 300 k-points): 9 s on 4 vCPUs (AMD EPYC)."]}}